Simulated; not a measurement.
{"formula": "Ca3Fe4P4", "space_group": "I-43m", "property": "Bader charges", "method": {"name": "r²SCAN, with Bader's analysis of the density", "program": "our DFT code", "known_error": "In our tests on over 100 crystals, our DFT code's and VASP's mean charges of an element differed by 0.01 e in the median, and by about 0.3 e at most, in perchlorates, where our DFT code's match a calculation with all the electrons."}, "notes": ["A Bader charge is not an oxidation state: in a salt it's usually smaller, and in an alloy it also counts how the atoms share the space.", "Our own script averages the atoms' charges, and gives any maximum of the density on a bond between two like atoms of a non-metal or metalloid to those atoms.", "The remaining notes are on the crystal's structure and ground state.", "r²SCAN puts the magnetic metals Cr, Fe and Co too low in energy beside many of their compounds, so one that has been made can seem unstable, most of all where that element is among its competing phases.", "r²SCAN's large moments can open a gap in a chalcogenide or pnictide of Fe, Co or Ni that is really a metal, as FeSe is, though a real gap may also be over twice as wide.", "r²SCAN can choose the wrong magnetic order, or give one to a crystal that really has none."], "structure": {"cell": {"a": 7.148}, "sites": [["Ca", "6b", 0, 0.5, 0.5], ["Fe", "8c", 0.1328, 0.1328, 0.1328], ["P", "8c", 0.3132, 0.3132, 0.3132]], "relaxed_in": "r²SCAN", "starting_structure": "a calculated one from the Alexandria database"}, "values": {"mean_charges_e": {"Ca": 1.38, "Fe": 0.31, "P": -1.35}, "mean_basin_volumes_Å3": {"Ca": 13.4, "Fe": 12.2, "P": 23.5}}, "ground_state": {"method": "r²SCAN", "program": "our DFT code", "energy_above_hull_meV_per_atom": 56, "magnetic_order": "antiferromagnetic"}, "run_times": {"this_property": ["Our DFT code, r²SCAN single point with Bader charges (22 atoms, 108 k-points, spin-polarised): 72 s on 4 vCPUs (AMD EPYC)."]}}